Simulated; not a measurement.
{"formula": "C12H22BN", "space_group": "P2_1", "property": "Bader charges", "method": {"name": "r²SCAN+rVV10, with Bader's analysis of the density", "program": "our DFT code", "known_error": "In our tests on over 100 crystals, our DFT code's and VASP's mean charges of an element differed by 0.01 e in the median, and by about 0.3 e at most, in perchlorates, where our DFT code's match a calculation with all the electrons."}, "notes": ["Sites are numbered by element in the order of the structure's list, and are given only where an element's atoms differ by 0.05 e or more.", "A Bader charge is not an oxidation state: in a salt it's usually smaller, and in an alloy it also counts how the atoms share the space.", "Our own script averages the atoms' charges, and gives any maximum of the density on a bond between two like atoms of a non-metal or metalloid to those atoms.", "The remaining notes are on the crystal's structure and ground state.", "In a crystal of molecules, the gap in r²SCAN+rVV10 was typically 35 to 45% narrower than by G₀W₀ in our tests."], "structure": {"cell": {"a": 6.156, "b": 12.481, "c": 7.324, "beta": 111.33}, "sites": [["C", "2a", 0.0009, 0, 0.2167], ["C", "2a", 0.05, 0.6055, 0.6954], ["C", "2a", 0.0818, 0.3958, 0.7142], ["C", "2a", 0.1401, 0.8407, 0.4226], ["C", "2a", 0.1809, 0.1672, 0.3676], ["C", "2a", 0.2177, 0.336, 0.9031], ["C", "2a", 0.2344, 0.6188, 0.0435], ["C", "2a", 0.2601, 0.6556, 0.8546], ["C", "2a", 0.2693, 0.9916, 0.2811], ["C", "2a", 0.33, 0.426, 0.044], ["C", "2a", 0.3309, 0.8757, 0.3471], ["C", "2a", 0.359, 0.0771, 0.4415], ["H", "2a", 0.0871, 0.5866, 0.5637], ["H", "2a", 0.1075, 0.6673, 0.0782], ["H", "2a", 0.0942, 0.8954, 0.8885], ["H", "2a", 0.0996, 0.2915, 0.9557], ["H", "2a", 0.121, 0.7536, 0.4237], ["H", "2a", 0.1437, 0.4849, 0.316], ["H", "2a", 0.1467, 0.0538, 0.8688], ["H", "2a", 0.1793, 0.8689, 0.5727], ["H", "2a", 0.1994, 0.4153, 0.6375], ["H", "2a", 0.1934, 0.2288, 0.4767], ["H", "2a", 0.2018, 0.207, 0.2415], ["H", "2a", 0.2607, 0.7429, 0.845], ["H", "2a", 0.3229, 0.0127, 0.1594], ["H", "2a", 0.3242, 0.8267, 0.2212], ["H", "2a", 0.3449, 0.2799, 0.8858], ["H", "2a", 0.3959, 0.6182, 0.1711], ["H", "2a", 0.3523, 0.0458, 0.5793], ["H", "2a", 0.3934, 0.4039, 0.1984], ["H", "2a", 0.4234, 0.6263, 0.8459], ["H", "2a", 0.473, 0.4619, 0.0104], ["H", "2a", 0.506, 0.8679, 0.4581], ["H", "2a", 0.4611, 0.6008, 0.5313], ["B", "2a", 0.0033, 0.983, 0.8485], ["N", "2a", 0.1375, 0.5073, 1.007]], "relaxed_in": "r²SCAN+rVV10", "starting_structure": "a measured one from the Crystallography Open Database"}, "values": {"mean_charges_e": {"C": 0.07, "H": -0.07, "B": 1.92, "N": -1.16}, "charges_of_unlike_sites_e": {"C1": 0.21, "C2": 0.02, "C3": 0.03, "C4": 0.0, "C5": 0.01, "C6": 0.01, "C7": 0.27, "C8": 0.0, "C9": 0.02, "C10": 0.26, "C11": 0.01, "C12": 0.01, "H1": 0.02, "H2": 0.04, "H3": -0.65, "H4": 0.01, "H5": 0.01, "H6": -0.65, "H7": -0.65, "H8": 0.01, "H9": 0.02, "H10": 0.01, "H11": -0.01, "H12": 0.04, "H13": 0.02, "H14": -0.01, "H15": 0.02, "H16": 0.04, "H17": -0.01, "H18": 0.05, "H19": 0.01, "H20": 0.04, "H21": 0.01, "H22": 0.01}, "mean_basin_volumes_Å3": {"C": 7.9, "H": 7.1, "B": 3.0, "N": 8.2}}, "ground_state": {"method": "r²SCAN+rVV10", "program": "our DFT code", "energy_above_hull_meV_per_atom": 146, "magnetic_order": "none"}, "notes_on_the_results": {"notes": ["The remaining notes are on the crystal's structure and ground state.", "Its volume ends 6% smaller than in the measured structure from which it began. The calculation leaves out thermal and zero-point expansion."]}, "run_times": {"this_property": ["Our DFT code, r²SCAN+rVV10 single point with Bader charges (72 atoms, 90 k-points): 28 s on 16 vCPUs (AMD EPYC)."]}}